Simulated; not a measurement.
{"film": "amorphous In–W oxide (In:W = 14:1)", "defect": "an oxygen vacancy", "series": "Oxygen vacancies in amorphous In–W oxide (In:W = 14:1), from site to site", "method": "Plane-wave PAW DFT in our DFT code, at the one k-point (¼, ¼, ¼) and at the film's own fixed lattice. r²SCAN found the structures, with the middle of a smooth cutoff at 330 eV in the searches and then at 540 eV. HSE06, DD-PBE0 and HISS are single points at those structures, at 510 eV. DD-PBE0 has 1/ε∞ = 0.24 of exact exchange, by the film's calculated ε∞, and HISS is a double range-separated hybrid. An even number of electrons was relaxed without spin, and then tested for a lower magnetic state in r²SCAN, but in the hybrids' single points only at saddles with a narrow gap, and where W has about a fifth or more of r²SCAN's highest filled level. \"HSE06, relaxed\" is no single point, but has each structure converged again in HSE06. At each charge DFT relaxed starting structures about the site, and for a full shell that stayed there a learned potential proposed more. The lowest form at the site was taken, which needn't be the lowest in the cell. Where hops were searched, it then settled, step by step, into any lower minimum that it reaches with its electrons kept, either over less than 0.2 eV or, if that minimum is no hop away, by a way no higher than its lowest hop. Values are for the settled form unless they say otherwise. No search was made for single electrons on one or two W ions, which r²SCAN may not hold. A vacancy lies at that O site of the perfect film which is left over when all O are matched to those by the least movement, so it can move while trapped electrons stay on some of the same metals. An ionised one often settles at another site, and its main level then includes that move. Annealing, which wasn't done, would let an ionised one find lower sites and the glass close up further about it, and so raise its levels. Where no other start held two electrons, some moved metals or an O by 1 to 3 Å to make room for them, and how fast such a form arises is unknown. A formation energy has the Fermi level at the conduction edge, counts O from ½O₂ and H from ½H₂ at rest, and has Kumagai and Oba's correction for a charge's images. A level (q/q′) is the Fermi level at which those charges tie. Levels are counted from the same method's conduction edge in the perfect cell, with its atoms at rest, so a negative one is in the gap and a positive one in the band. That edge is at Γ, from a 2×2×2 mesh. Electrons that spread over more than a quarter of the atoms are the band's, and give no value. Atoms' shares and charges, lengths and harmonic wavenumbers are r²SCAN's. A free energy adds the ideal gas and three modes for each atom that comes or goes, and no other change in the film's vibrations or edges. To see whether the glass itself had relaxed, each full shell's form was undone, with any missing O put back in the best of up to 25 holes. A form one hop away wasn't, and may include such a gain. It's the end of one of the lowest few hops, and others may end lower. A metal counts as bonded to O and to H within 2.65 and 2.45 Å for In and 2.55 and 2.25 Å for W. A bond to O is broken or made if it passes that by 0.15 Å on both sides. Coordinates are in Å from the O, the vacant site, the H or the middle of two H.", "film's_making": "The film is modelled by 6 cubic and periodic cells of 156 atoms, with no surface and no hydrogen of their own. They're fully oxidised (In at +3, W at +6), so no cation dopes them, and they have no carriers. A learned potential cooled each from a melt, at 30 K/ps from 1,900 to 700 K, at no pressure. Its cations began mixed at random, and cells so small can't show whether they would separate. 1 more of this film's cells was dropped for beginning to crystallise. r²SCAN relaxed the cells to zero pressure, though a cube keeps a shear stress, mostly of 1 to 2 GPa, and aged them: it put a vacancy (neutral, and +2) or a proton at each O, or a hydride beside each metal atom, relaxed, undid that and relaxed again, and kept forms that were over 0.04 eV lower with no O–O or metal–metal bond. A wider search can still find lower ones. A sputtered or ALD film isn't made so, and its structure may differ.", "known_errors": "A random sample of defects was repeated, across some tens of amorphous oxides of In or Sn with various other cations. At the same structures, 34 r²SCAN levels differed in VASP by 0.03 eV, and 70 formation energies by 0.05 (root mean squares; 2 and 4% of the gap). From each method's conduction edge, 136 levels lay on average 0.53 eV higher in r²SCAN than in the RPA with G₀W₀'s edge, and 0.38 higher in HSE06 (20 and 14% of G₀W₀'s gap). DD-PBE0's and HISS's differed from the RPA's by 2 and 4% of it (root mean squares), though their gaps are 19 and 23% wider. None of those was a one-electron level, or that of a hydroxyl's own search. The following tests are of the same methods in amorphous In–Ga–Zn oxides, and not in this film. At 34 sites r²SCAN's search was repeated with twice the effort and another seed. Of their 60 forms, 49 kept their energy within 0.05 eV. Seven came out lower, by up to 0.4 eV (about 30% of r²SCAN's gap), and four higher, by up to 0.75. Forms in five compositions were relaxed again in cells eight times as large, in r²SCAN at the lower cutoff and with no new search. Some bare vacancies then gave their electrons to the band, and fell by 0.4 to 1.5 eV (30% of r²SCAN's gap or more), so the small cell can hold forms that a film wouldn't. They were all three neutral ones whose filled level lay within 0.3 eV of the conduction edge, three of 13 from there to 0.7, and seven of nine at +1 within 0.6, but none of 13 deeper forms. With electrons kept at the defect, 39 levels moved by 0.05 eV (root mean square; 4% of that gap), and 81 formation energies by 0.06, but 20 others, in which more than five atoms move over 0.5 Å, by 0.18 (15%). Where the ionised vacancy barely stays at its site, how far it settles depends on the search. ", "lab_check": "Nothing that this method gives for defects in this film has been checked against measurements. Against six measured amorphous oxides with Sn or Mg, HSE06's gaps were on average 31% too narrow, and HISS's and DD-PBE0's 12 and 15% off (root mean squares). What follows is of the same method in oxides of In, Ga and Zn alone. We found no measured thermodynamic level or formation energy of this defect in an amorphous film, so those and their trends with composition are unchecked. In crystalline ZnO, each method makes the vacancy deep, with no stable +1 charge, as is observed. Its filled level's depth there was 32% (1.0 eV) less than its absorption peak's energy in HSE06, which misses our bar of 0.8 eV, and 9 to 11% less in DD-PBE0 and HISS. With no bar set, 53 neutral vacancies' filled levels in amorphous InGaZnO₄ were compared with the mean optical depths of states in two sorts of transistor, which were put down to vacancies only by comparison with DFT. On average HSE06's were 17 and 31% too shallow, DD-PBE0's 36 and 13% too deep, and HISS's within 15%. HSE06's gap of amorphous InGaZnO₄ is 21% under measured ones, and DD-PBE0's and HISS's are 8 to 9% over.", "cell": {"atoms": "In56 W4 O96", "side_Å": 12.72, "film's_density_g/cm³": 7.04}, "site": "cell 1, site 95 (In4), an O that was chosen at random, apart from its cell's others", "that_O_in_the_perfect_film": {"its_metals_(and_how_many_O_each_has)": "In at 2.19 Å (6 O), In at 2.20 Å (5 O), In at 2.25 Å (5 O), In at 2.27 Å (6 O)", "Bader_charge_e": -1.3, "electron's_potential_energy_over_the_mean_at_O_eV": -0.1, "atoms_within_3.5_Å_xyz": "O 0.00 0.00 0.00; In 0.30 1.03 -1.91; In 1.35 0.67 1.60; In -2.23 -0.28 -0.01; In 0.38 -2.20 0.38; O 1.87 -1.36 1.64; O -1.63 -2.29 -0.45; O -1.45 -0.01 -2.62; O -2.41 1.73 0.41; O 0.97 -2.42 -1.67; O 0.57 2.51 1.84; O 2.35 1.36 -1.78; O -0.36 2.96 -1.28; O -0.03 -0.02 3.36"}, "cell's_gap_eV": {"r²SCAN": 1.28, "HSE06": 2.22, "DD-PBE0": 2.82, "HISS": 3.15, "HSE06, relaxed": 2.28}, "calculated_static_permittivity_in_the_correction": 18.3, "charges": [{"charge": "+2", "starting_structures": "28, of which 3 went to another place or bonding", "film's_change": {"furthest_move": "O by 1.87 Å", "move_over_0.5_Å": "5 O and 3 In", "bonds_broken": "9 In–O", "bonds_made": "5 In–O"}, "atoms_within_3.5_Å_xyz": "O -1.25 0.62 1.31; In -2.29 -0.37 -0.10; In 0.42 -2.50 0.45; In 1.56 0.66 1.98; O -1.46 -0.15 -2.21; O 0.91 -1.99 -1.54; O 1.74 -1.35 1.56; In 0.24 1.11 -2.49; O -1.57 -2.35 -0.33; O 2.28 1.23 -1.73; O -0.48 2.79 -1.49; O 0.87 2.49 1.83; In -0.89 -2.24 -2.52", "formation_energy_eV": {"r²SCAN": 2.91, "HSE06": 2.78, "DD-PBE0": 3.35, "HISS": 3.68, "HSE06, relaxed": 2.83}, "of_which_the_images'_correction_in_r²SCAN_eV": 0.22, "a_lower_form_one_hop_away": {"hop": "the vacancy moves", "barrier_in_r²SCAN_eV": 0.31, "formation_energy_eV": {"r²SCAN": 2.75, "HSE06": 2.66, "DD-PBE0": 3.23, "HISS": 3.62, "HSE06, relaxed": 2.68}}}, {"charge": "+1", "starting_structures": "5, of which 4 gave electrons to the conduction band", "trapped_electrons": {"of_the_highest_filled_level": "In with 4 O has 23% (and gains 0.43 e)"}, "film's_change": {"furthest_move": "O by 0.66 Å", "move_over_0.5_Å": "1 O and 1 In", "bonds_broken": "1 In–O", "bonds_made": "1 In–O"}, "trapped_electrons'_Kohn–Sham_level_eV": {"r²SCAN": -0.41, "HSE06": -0.78, "DD-PBE0": -1.36, "HISS": -1.23}, "formation_energy_eV": {"r²SCAN": 3.88, "HSE06": 3.81, "DD-PBE0": 4.09, "HISS": 4.67}, "of_which_the_images'_correction_in_r²SCAN_eV": 0.09}, {"charge": "0", "starting_structures": "35, of which 7 gave electrons to the conduction band", "trapped_electrons": {"of_the_highest_filled_level": "In with 3 O has 28% (and gains 0.87 e), In with 4 O has 5% (and gains 0.15 e)", "closest_of_those_metals": "In–In at 3.11 Å, against 3.43 in the perfect film"}, "film's_change": {"furthest_move": "In by 1.17 Å", "move_over_0.5_Å": "2 In", "bonds_broken": "5 In–O", "bonds_made": "2 In–O"}, "atoms_within_3.5_Å_xyz": "In 0.21 0.88 -1.14; In -2.31 -0.33 0.23; In 0.44 -2.42 0.39; In 1.61 0.77 1.87; O 1.84 -1.28 1.45; O -1.57 -2.21 -0.32; O -2.26 1.70 0.38; O -1.44 0.05 -2.61; O 1.00 -2.29 -1.64; O 2.25 1.30 -1.68; O 0.59 2.52 1.78; O -0.35 2.97 -1.32; O 0.21 0.03 3.32; In -0.75 -2.04 -2.68", "trapped_electrons'_Kohn–Sham_level_eV": {"r²SCAN": -0.45, "HSE06": -0.88, "DD-PBE0": -1.47, "HISS": -1.31, "HSE06, relaxed": -0.94}, "formation_energy_eV": {"r²SCAN": 3.62, "HSE06": 3.26, "DD-PBE0": 3.27, "HISS": 3.64, "HSE06, relaxed": 3.26}}], "level_(+2/0)_from_the_conduction_edge_eV": {"r²SCAN": 0.36, "HSE06": 0.24, "DD-PBE0": -0.04, "HISS": -0.02, "HSE06, relaxed": 0.22}, "that_level_with_the_lower_forms_one_hop_away_eV": {"r²SCAN": 0.44, "HSE06": 0.3, "DD-PBE0": 0.02, "HISS": 0.01, "HSE06, relaxed": 0.29}, "stable_charge_at_the_conduction_edge,_before_any_hop": {"r²SCAN": "+2", "HSE06": "+2", "DD-PBE0": "0", "HISS": "0", "HSE06, relaxed": "+2"}, "those_methods_agree_on_it": false, "levels_with_every_charge_at_the_chosen_site_eV": {"(+2/+1)": {"r²SCAN": 0.97, "HSE06": 1.03, "DD-PBE0": 0.74, "HISS": 0.99}, "(+1/0)": {"r²SCAN": -0.25, "HSE06": -0.54, "DD-PBE0": -0.81, "HISS": -1.03}}, "correlation_energy_U_there,_the_second_electron's_level_less_the_first's_eV": {"r²SCAN": -1.22, "HSE06": -1.57, "DD-PBE0": -1.56, "HISS": -2.02}, "notes": ["At charge +2, the film doesn't go back once the defect is undone, but in r²SCAN stays 0.16 eV over where it began.", "At charge +1, in relaxed HSE06, the electrons lie in the conduction band, so there is no value.", "At charge +1, in r²SCAN, the highest filled level lies over the conduction edge or within 0.6 eV of it, so in a larger cell the band may take its electrons.", "At charge +1, the program warns of gap_may_close in relaxed HSE06.", "At charge +1, relaxing in HSE06 led to another structure, with a move of 1.0 Å, so that has no value.", "At charge 0, the film doesn't go back once the defect is undone, but in r²SCAN stays 0.12 eV over where it began.", "In DD-PBE0 and HISS, the other charge is the stable one after that hop."], "note_on_the_runs": "A run of rough relaxations has up to four, with the time of all and the steps of the longest.", "run_times": ["rough r²SCAN relaxations of a search, in our DFT code, 45 runs (155 to 156 atoms): 66 to 1,986 s each on 4 vCPUs (AMD EPYC, Intel Xeon).", "relaxations with a learned potential, and not DFT, 2 runs (155 atoms): 7 to 8 s each on one shared H100.", "r²SCAN relaxation and single point, in our DFT code, 6 runs (155 to 156 atoms): 155 to 1,091 s each on 8 vCPUs (AMD EPYC, Intel Xeon).", "single points in HSE06, DD-PBE0, HISS, with the search for lower states, in our DFT code, 3 runs (155 atoms): 58 to 157 s each on one H100.", "HSE06 relaxation and single point, in our DFT code, 3 runs (155 atoms): 22 to 50 s each on one H100.", "the molecule O₂ in each method, in our DFT code (2 atoms): 331 s on 8 vCPUs (AMD EPYC 9755).", "r²SCAN force constants by finite differences, in our DFT code (156 atoms): 214 s on 8 vCPUs (AMD EPYC).", "single points in HSE06, DD-PBE0, HISS, with the search for lower states, in our DFT code (156 atoms): 1,553 s on 16 vCPUs (AMD EPYC 9755).", "HSE06 relaxation and single point, in our DFT code (156 atoms): 890 s on 16 vCPUs (AMD EPYC 9755).", "single points in r²SCAN, HSE06, DD-PBE0, HISS, with the search for lower states, in our DFT code (156 atoms): 4,052 s on 32 vCPUs (Intel Xeon).", "single points in HSE06, with the search for lower states, in our DFT code (156 atoms): 36 s on one H100."]}